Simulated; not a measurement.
{"material": "amorphous Hf₇₂La₂₀Al₈ oxide", "family": "amorphous high-κ oxides", "design": {"base": "Hf", "second": "La", "second_percent": 20, "third": "Al", "third_percent": 8, "fourth": null, "fourth_percent": 0, "nitrogen": 0}, "nominal_atomic_percent": {"Al": 2.8, "Hf": 25.17, "La": 6.99, "O": 65.03}, "method": "One cell of this glass, which learned potentials quenched from the melt and DFT then relaxed. One cell's values scatter about the glass's. Springs kept the hot anions from pairing. So fast a quench leaves more disorder than a real glass has, and the composition may really crystallise or unmix. VASP then calculated the cells in r²SCAN+rVV10 at one k-point, without spin. A cell counts as relaxed if no force is over 0.15 eV/Å. A learned potential proposes how the ions follow a strain or a field, and directions in which it slides are pinned. That can leave one cell's modulus a fifth too high. The moduli are Voigt's averages, an upper bound. Neighbours are counted within 1.32 times the cation's usual distance to its three nearest anions, and their means are over the cations. The mean bond length averages each kind of bond's median. The formation energy is from the elements' crystals and molecules, whose runs had their own cutoff and k-meshes, with no correction. The electrons' responses are plain r²SCAN's. The spectrum is of independent electrons on a finer mesh, with the empty bands raised by HSE06's shift. Tauc's line is fitted where α is 30,000 to 200,000 per cm, and no gap is given where it ends well below the cells' lowest transitions. The index is at 633 nm, from ε∞ in a finite field, with that spectrum's dispersion.", "check_against_measurements": {"summary": "Against measurements on dense films and bulk glasses of oxides and oxynitrides, this method's mean error, and its root-mean-square error in a change, were: density 1% low and 5% (45 cases); Young's modulus 18% low and 21% (29 cases); index 1% high and 3% (34 cases); dielectric constant κ 3% low and 37% (76 cases); Tauc gap 13% low and 23% (31 cases, and 1 with no value). Over amorphous materials of all sorts, they were 1% high and 2% for 50 bond lengths, and 1% high and 13% for 53 coordination numbers. No formation energy or thermal conductivity was compared.", "properties": {"density": {"bar": "met", "least_change_taken_as_resolved": "12%"}, "Young's modulus": {"bar": "missed, with an error in a change of 21% (23% among films), against a bar of 11% and 64% for predicting no change", "least_change_taken_as_resolved": "26%"}, "refractive index": {"bar": "missed, with an error in a change of 4.1% among films, against a bar of 3.5% and 19% for predicting no change", "least_change_taken_as_resolved": "7%"}, "dielectric constant κ": {"bar": "missed, with an error in a change of 37% (45% among films), against a bar of 15% and 90% for predicting no change", "least_change_taken_as_resolved": "57%"}, "Tauc gap": {"bar": "missed, with an error in a change of 23%, against a bar of 9% and 39% for predicting no change", "least_change_taken_as_resolved": "26%"}, "mean bond length": {"bar": "missed, with an error in a change of 2.7% among films, against a bar of 2% and 22% for predicting no change", "least_change_taken_as_resolved": "4%"}, "mean coordination number": {"bar": "missed, with an error in a change of 13% (15% among films), against a bar of 10% and 69% for predicting no change", "least_change_taken_as_resolved": "17%"}}}, "atoms_in_the_cell": {"Al": 3, "Hf": 25, "La": 7, "O": 65}, "density_g_per_cm3": 8.342, "youngs_modulus_gpa": 141.446, "mean_coordination": 6.429, "mean_bond_length_angstrom": 2.202, "formation_energy_ev_per_atom": -3.73, "static_dielectric_constant": 19.323, "refractive_index": 2.049, "tauc_gap_ev": 5.718, "bulk_modulus_gpa": 123.58, "shear_modulus_gpa": 54.019, "electronic_dielectric_constant": 4.086, "hse06_gap_between_levels_at_gamma_ev": 5.753, "failures": [], "structure_from_the_learned_potential": {"cubic_cell_side_angstrom": 10.949, "positions_angstrom": {"Al": [[10.091, 3.839, 3.276], [3.652, 3.715, 2.448], [2.262, 7.086, 8.416]], "Hf": [[0.78, 1.928, 0.102], [10.732, 0.168, 3.353], [7.653, 5.014, 6.873], [5.069, 10.332, 6.777], [3.192, 1.428, 5.201], [8.24, 9.171, 2.144], [4.516, 5.642, 9.197], [5.427, 9.543, 3.745], [7.017, 3.654, 1.166], [0.51, 9.472, 0.614], [5.284, 7.063, 6.462], [0.062, 7.175, 2.934], [8.575, 10.367, 6.012], [9.903, 7.597, 8.422], [8.008, 6.56, 10.908], [2.998, 10.879, 2.197], [6.167, 0.522, 0.581], [3.965, 2.741, 10.545], [3.566, 9.531, 9.62], [2.885, 5.411, 4.563], [6.675, 8.995, 9.363], [2.135, 3.641, 7.917], [9.533, 0.058, 9.686], [10.915, 5.868, 5.857], [9.684, 4.023, 9.568]], "La": [[6.65, 1.953, 4.166], [10.344, 2.24, 6.314], [1.632, 5.411, 0.513], [4.859, 7.235, 1.242], [6.78, 1.732, 8.145], [1.269, 9.26, 6.058], [7.634, 6.007, 3.748]], "O": [[3.125, 10.62, 6.222], [3.185, 5.459, 2.522], [9.962, 4.265, 5.041], [0.748, 7.087, 7.417], [0.259, 5.131, 2.729], [0.065, 3.819, 0.179], [9.88, 6.069, 10.011], [10.669, 0.01, 5.429], [4.22, 4.708, 0.051], [5.1, 8.559, 8.093], [5.972, 5.456, 7.794], [2.572, 2.991, 1.217], [1.923, 2.154, 6.555], [1.896, 0.425, 3.928], [4.69, 8.714, 5.477], [7.442, 10.934, 10.015], [9.48, 5.832, 7.295], [4.174, 0.942, 0.78], [3.598, 6.436, 7.43], [10.21, 8.964, 9.913], [6.555, 8.017, 3.086], [9.126, 7.289, 1.981], [5.357, 3.441, 2.305], [7.592, 8.535, 0.308], [6.557, 10.446, 5.161], [7.891, 4.487, 10.482], [0.553, 9.202, 2.848], [1.48, 6.943, 4.596], [9.693, 1.98, 10.287], [9.364, 0.526, 7.832], [9.741, 8.906, 6.922], [7.199, 6.824, 5.939], [2.166, 2.338, 9.649], [3.237, 3.344, 4.149], [5.25, 9.427, 10.81], [1.721, 4.761, 6.133], [3.37, 7.349, 9.988], [7.078, 10.167, 7.591], [3.802, 9.089, 2.627], [4.676, 6.01, 4.88], [9.66, 10.372, 1.279], [2.208, 8.905, 8.267], [7.075, 4.065, 5.277], [8.349, 3.417, 7.99], [8.186, 1.414, 5.791], [10.411, 2.126, 3.428], [6.778, 5.792, 1.495], [6.564, 10.361, 2.21], [7.957, 7.512, 8.9], [0.55, 0.141, 10.091], [5.087, 1.462, 6.201], [2.518, 9.76, 0.38], [2.107, 5.371, 9.112], [9.827, 6.972, 4.56], [8.471, 4.017, 2.573], [5.971, 6.762, 10.178], [4.618, 0.106, 8.714], [7.312, 1.738, 1.699], [0.144, 3.563, 8.183], [4.467, 0.574, 3.584], [0.819, 7.482, 0.99], [8.918, 10.057, 3.884], [1.053, 0.552, 1.597], [6.001, 2.382, 10.463], [4.137, 3.595, 8.62]]}}, "structure_relaxed_by_dft": {"cubic_cell_side_angstrom": 10.928, "positions_angstrom": {"Al": [[10.066, 3.837, 3.276], [3.632, 3.701, 2.446], [2.268, 7.083, 8.397]], "Hf": [[0.783, 1.929, 0.12], [10.698, 0.171, 3.35], [7.646, 5.008, 6.853], [5.059, 10.303, 6.757], [3.188, 1.422, 5.186], [8.213, 9.151, 2.139], [4.512, 5.638, 9.177], [5.413, 9.527, 3.727], [6.998, 3.644, 1.149], [0.504, 9.455, 0.614], [5.279, 7.049, 6.442], [0.071, 7.168, 2.929], [8.555, 10.339, 6.014], [9.9, 7.573, 8.41], [8.018, 6.55, 10.907], [2.98, 10.842, 2.195], [6.149, 0.514, 0.563], [3.959, 2.738, 10.529], [3.551, 9.537, 9.604], [2.889, 5.403, 4.552], [6.656, 8.949, 9.349], [2.142, 3.621, 7.902], [9.511, 0.062, 9.682], [10.903, 5.857, 5.846], [9.672, 4.014, 9.555]], "La": [[6.653, 1.942, 4.135], [10.314, 2.236, 6.31], [1.621, 5.403, 0.491], [4.824, 7.205, 1.237], [6.747, 1.734, 8.096], [1.272, 9.249, 6.026], [7.62, 5.996, 3.738]], "O": [[3.118, 10.603, 6.221], [3.176, 5.449, 2.512], [9.922, 4.266, 5.037], [0.759, 7.069, 7.402], [0.262, 5.125, 2.738], [0.053, 3.812, 0.201], [9.895, 6.059, 10.008], [10.635, 0.011, 5.428], [4.203, 4.713, 0.057], [5.074, 8.553, 8.072], [5.965, 5.446, 7.776], [2.554, 2.969, 1.223], [1.921, 2.151, 6.535], [1.882, 0.404, 3.935], [4.673, 8.697, 5.461], [7.429, 10.897, 9.992], [9.476, 5.813, 7.292], [4.152, 0.93, 0.77], [3.596, 6.428, 7.403], [10.197, 8.95, 9.893], [6.542, 8.007, 3.066], [9.106, 7.269, 1.967], [5.329, 3.411, 2.279], [7.571, 8.518, 0.31], [6.547, 10.408, 5.149], [7.883, 4.489, 10.457], [0.545, 9.191, 2.843], [1.486, 6.94, 4.578], [9.674, 1.979, 10.27], [9.35, 0.517, 7.819], [9.72, 8.875, 6.909], [7.202, 6.823, 5.936], [2.158, 2.347, 9.637], [3.228, 3.336, 4.148], [5.236, 9.417, 10.79], [1.721, 4.751, 6.115], [3.362, 7.346, 9.963], [7.057, 10.132, 7.576], [3.786, 9.049, 2.624], [4.694, 5.997, 4.852], [9.63, 10.352, 1.263], [2.201, 8.898, 8.254], [7.055, 4.055, 5.261], [8.334, 3.415, 7.98], [8.147, 1.41, 5.805], [10.39, 2.128, 3.435], [6.753, 5.768, 1.485], [6.551, 10.356, 2.205], [7.959, 7.486, 8.894], [0.559, 0.152, 10.081], [5.08, 1.456, 6.179], [2.511, 9.737, 0.392], [2.12, 5.365, 9.079], [9.805, 6.96, 4.55], [8.451, 4.006, 2.566], [5.96, 6.774, 10.147], [4.608, 0.133, 8.706], [7.307, 1.732, 1.688], [0.155, 3.554, 8.173], [4.448, 0.561, 3.574], [0.829, 7.469, 0.997], [8.894, 10.046, 3.875], [1.04, 0.544, 1.606], [5.999, 2.378, 10.442], [4.143, 3.586, 8.605]]}}, "run_times": ["melt and quench on the learned potential PET-MAD-S 1.6 (with VASP's single points, to correct its pressure), 6 runs (100 to 103 atoms): 3,678 to 6,504 s each on 4 vCPUs (AMD EPYC, Intel Xeon).", "r²SCAN+rVV10 relaxation in VASP, 6 runs (100 to 103 atoms): 396 to 1,614 s each on 16 vCPUs (AMD EPYC, Intel Xeon).", "r²SCAN response to a field in VASP, 4 runs (100 to 103 atoms): 1,484 to 3,148 s each on 16 vCPUs (AMD EPYC, Intel Xeon).", "r²SCAN+rVV10 force constants in VASP, 4 runs (100 to 103 atoms): 1,152 to 2,073 s each on 16 vCPUs (AMD EPYC).", "r²SCAN+rVV10 elastic constants in VASP, 6 runs (100 to 103 atoms): 1,629 to 3,327 s each on 16 vCPUs (AMD EPYC, Intel Xeon).", "HSE06 levels in VASP, 4 runs (100 to 103 atoms): 269 to 629 s each on 16 vCPUs (AMD EPYC, Intel Xeon).", "r²SCAN optical spectrum in VASP, 4 runs (100 to 103 atoms): 778 to 1,107 s each on 16 vCPUs (AMD EPYC, Intel Xeon)."]}